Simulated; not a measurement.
{"formula": "La4IrCu", "space_group": "P2_1/m", "property": "electric field gradients and quadrupole couplings", "method": {"name": "r²SCAN", "program": "our DFT code", "known_error": "In our tests on 74 crystals, 83 quadrupole couplings of various elements lay typically 10% from the measured ones, and within 25% four times in five, though small ones can be far off."}, "notes": ["The gradients are for atoms at rest. Vzz is the tensor's principal value of largest size. A coupling is the size of eQVzz/h, for the isotope's tabulated quadrupole moment Q (Stone, IAEA, INDC(NDS)-0833, 2021). A site's number counts its element's sites in the structure's order. The gradients are calculated with harder PAW data than usual, which can change the gradients at elements other than Ir by about a tenth.", "Spin–orbit coupling is left out, which can move the gradients at and beside Ir. In our tests it moved some heavy elements' by next to nothing, and Bi's in Bi₂Se₃ by over half.", "The gradient at Ir is less sure than the known error says. In our repeats of gradients over 0.3 × 10²¹ V/m² that passed our other checks, our DFT code's and VASP's sizes differed by over a quarter at 17 of 48 sites of Ni and 12 of 44 of Ir, against 4% of all others.", "At La1, La2, La3 and Cu, a coarser mesh of k-points may change the gradient by up to a quarter, or by 0.04 × 10²¹ V/m² where it is small."], "caution": "Some of these results are doubtful; see the notes after them.", "values": {"sites": {"La1": {"Vzz_1e21_V_per_m2": 6.13, "asymmetry": 0.38, "isotope": "139La", "quadrupole_coupling_size_MHz": 30.5, "highest_NQR_line_MHz": 6.45}, "La2": {"Vzz_1e21_V_per_m2": -5.75, "asymmetry": 0.95, "isotope": "139La", "quadrupole_coupling_size_MHz": 28.6, "highest_NQR_line_MHz": 5.53}, "La3": {"Vzz_1e21_V_per_m2": 14.3, "asymmetry": 0.13, "isotope": "139La", "quadrupole_coupling_size_MHz": 71.1, "highest_NQR_line_MHz": 15.2}, "Cu": {"Vzz_1e21_V_per_m2": 5.24, "asymmetry": 0.53, "isotope": "63Cu", "quadrupole_coupling_size_MHz": 27.9, "highest_NQR_line_MHz": 14.6}}}, "structure": {"cell": {"a": 6.558, "b": 7.189, "c": 7.974, "beta": 108.35}, "sites": [["La", "2e", 0.0594, 0.25, 0.3825], ["La", "2e", 0.0607, 0.25, 0.8965], ["La", "4f", 0.492, 0.0034, 0.758], ["Ir", "2e", 0.7349, 0.25, 0.0576], ["Cu", "2e", 0.7154, 0.25, 0.5559]], "relaxed_in": "r²SCAN", "starting_structure": "a calculated one from the Alexandria database"}, "ground_state": {"method": "r²SCAN", "program": "our DFT code", "energy_above_hull_meV_per_atom": 43, "magnetic_order": "none"}, "notes_on_the_results": {"notes": ["By Löwdin's projections, Ir's d orbitals hold 8.03 electrons, and dxy + dx²−y² − (dxz + dyz)/2 − dz² is −0.04, with z along the axis of Vzz. These counts move charge from anions to cations, so they compare only between sites with like neighbours, and to about 0.03 electron. A positive imbalance makes Vzz more positive, but uneven p orbitals, which aren't counted, often outweigh it.", "Where the asymmetry is near 1, Vzz's sign and axis say little."]}, "run_times": {"this_property": ["Our DFT code, r²SCAN single point with electric field gradients, 2 runs (12 atoms, 800 eV cutoff): 81 s (280 k-points) and 2.5 min (540 k-points) on 16 vCPUs (AMD EPYC).", "Our DFT code, r²SCAN single point (12 atoms, 280 k-points): 22 s on 16 vCPUs (AMD EPYC).", "Together these used 68 vCPU-minutes."]}}